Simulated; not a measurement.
{"formula": "RuRhAl2", "space_group": "P4/mmm", "property": "optical response and colour of a metal", "method": {"name": "r²SCAN", "program": "dft", "known_error": "In our tests on 21 metals, its reflectance near 633 nm missed the measured one by 4 percentage points in the median, but by 19 to 28 in copper, TiN and AuAl₂, and in an earlier test by 38 in VN."}, "notes": ["The spectrum is that of independent particles, without local fields or spin–orbit coupling. The free electrons' damping isn't calculated, but taken as 0.1 eV. The transitions between bands are smeared by 0.1 eV, and their lifetimes, which would smooth peaks and dips, are left out.", "A reflectance is a flat surface's at normal incidence, and the colour is that of its mirror reflection in daylight. They and ε are means over polarisations. The film is free-standing and has that mean ε, and the sunlight is AM1.5G. The sphere is far smaller than the wavelength, and a value for a range is a mean over photon energy. The dip is the lowest clear local minimum from 390 to 750 nm, and its place is only rough.", "The lowest plasmon is taken as the first energy at which ε₁ rises through zero with an ε₂ under 2, or under 5 if that zero is sharp. The strongest peak of energy loss can lie far higher. Over 8 eV ε₁ often grazes zero, so the plasmon can be many eV wide, and another zero could have counted. Its energy hasn't been tested against measurement."], "values": {"unscreened_plasma_energy_of_free_electrons_eV": 6.15, "least_unscreened_plasma_energy_over_polarisations_eV": 5.93, "polarisation_of_plasmon_and_onset": "none, as they are those of the mean ε", "lowest_plasmon_eV": 20.96, "interband_onset_eV": null, "reflectance_percent": {"450 nm": 42, "550 nm": 41, "633 nm": 35, "650 nm": 35}, "permittivity_at_633_nm": {"ε1": 3.4, "ε2": 9.0}, "dip_in_reflectance": {"wavelength_nm": 660, "reflectance_percent": 35}, "interband_ε2": {"0.5 eV": 31, "0.75 eV": 15, "1 eV": 11, "1.25 eV": 8.8, "1.5 eV": 7.7, "2 eV": 9.1, "3 eV": 11, "5 eV": 5.3}, "colour_CIELAB": {"L*": 70, "a*": -4, "b*": -2, "C*": 5}, "sunlight_absorbed_by_an_opaque_piece_percent": 43, "daylight_through_a_10_nm_film_percent": 36, "width_of_hyperbolic_range_eV": 0.0, "absorption_of_a_small_sphere_in_water_um2_per_um3": {"400 to 700 nm": 18, "700 to 1350 nm": 11}, "mean_interband_ε2_from_800_to_2500_nm": 13}, "structure": {"cell": {"a": 4.202, "c": 2.989}, "sites": [["Ru", "1a", 0, 0, 0], ["Rh", "1c", 0.5, 0.5, 0], ["Al", "2e", 0, 0.5, 0.5]], "relaxed_in": "r²SCAN", "starting_structure": "a calculated one from the Open Quantum Materials Database"}, "ground_state": {"method": "r²SCAN", "program": "dft", "energy_above_hull_meV_per_atom": 8, "magnetic_order": "none"}, "notes_on_the_results": {"notes": ["The free electrons' plasma energy is 6.15 eV (6.2 across c and 5.9 along c). The mean ε₁ first rises through zero at 1.78 eV, but with an ε₂ of 7.7 that is too damped to count as a plasmon. The lowest zero that is sharp, or has little loss, is the plasmon at 20.96 eV.", "Up to 8 eV, the mean ε₂ of the transitions between bands has local peaks of 12 at 2.4 eV and 11 at 6.9 eV. It is already over 1 at 0.3 eV, the lowest energy that is looked at, so no onset is given. A clear window, in which it stays under 1 just above the plasmon, is looked for only where the plasmon lies under 5 eV.", "At 633 nm, depending on the polarisation, it reflects 34% across c and 38% along c, a contrast of 5 points by the unrounded values.", "Between 0.5 and 5 eV, a small sphere of it in water absorbs with its most prominent peak at 4.99 eV, where its cross-section for each volume is 65 μm² per μm³ and ε is 0.28 + 5.4i for the polarisation that absorbs most. The sphere's plasmon needs ε₁ near −3.5 and a small ε₂.", "From 4.50 eV to 4.78 eV, ε₁ is negative for one polarisation and positive for another. But to count as hyperbolic it has to be larger in size than ε₂ in both, and no such range is 0.05 eV wide. Within that stretch it comes nearest at 4.56 eV, where ε is 0.18 + 7.7i across c and −0.18 + 7.3i along c.", "The remaining notes are on the crystal's structure and ground state.", "The crystal lies 8 meV per atom above another structure of this formula, one from the Materials Project in space group Fm-3m."]}, "run_times": {"this_property": ["r²SCAN single point with independent-particle optics (4 atoms, 1,000 k-points, 48 bands, k·p interpolation between the k-points): 36 s on 4 vCPUs (AMD EPYC)."]}}